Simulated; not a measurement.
{"material": "amorphous Si₈₈Zr₁₂ oxynitride with 46% N", "nominal_atomic_percent": {"N": 28.48, "O": 33.44, "Si": 33.51, "Zr": 4.57}, "how_its_cells_were_made": "The learned potential PET-MAD-S 1.6 cooled 6 melts of about 99 atoms (starting temperature 3700 to 4300 K) at 81 to 95 K/ps, with its pressure corrected to DFT's, to 45% of their starting temperature, and then to 300 K in a few ps. VASP, in r²SCAN+rVV10 without spin, then relaxed each glass's atoms and volume at 0 K. Springs kept the hot anions from pairing. So fast a quench leaves more disorder than a real glass has, and the composition may really crystallise or unmix.", "cell": "Number 5 of 6. One cell's values scatter about the glass's.", "atoms_in_the_cell": {"N": 28, "O": 34, "Si": 33, "Zr": 5}, "structure": {"method": "A learned potential's quench, last relaxed in r²SCAN+rVV10 by our DFT code.", "cubic_cell_side_angstrom": 10.616, "positions_angstrom": {"N": [[1.66, 1.06, 3.58], [0.36, 3.36, 9.53], [6.88, 1.28, 4.89], [8.4, 0.21, 6.47], [4.1, 1.3, 0.76], [5.88, 7.78, 2.78], [0.52, 7.19, 1.27], [0.25, 3.11, 4.85], [3.65, 9.77, 4.02], [4.39, 0.97, 8.48], [5.14, 9.53, 0.65], [0.37, 10.52, 5.68], [6.61, 9.97, 8.31], [1.48, 5.36, 6.05], [7.85, 9.15, 1.05], [1.21, 8.41, 3.7], [6.86, 6.76, 0.57], [7.9, 5.11, 8.91], [2.25, 2.92, 7.31], [0.76, 5.38, 3.28], [3.07, 7.33, 2.42], [3.11, 4.07, 4.78], [1.57, 1.7, 0.73], [4.34, 1.9, 3.77], [8.04, 9.49, 3.77], [6.73, 2.38, 7.84], [8.09, 7.63, 7.57], [8.34, 3.26, 6.28]], "O": [[3.96, 8.93, 8.86], [6.83, 7.45, 5.27], [9.37, 1.14, 3.99], [3.3, 3.58, 10.04], [8.79, 4.19, 3.58], [2.41, 9.94, 1.64], [10.31, 1.73, 7.52], [6.53, 1.0, 2.23], [5.53, 7.4, 7.65], [6.78, 4.2, 0.77], [9.04, 5.37, 1.44], [2.66, 6.12, 9.66], [3.31, 3.63, 2.05], [6.04, 3.46, 3.34], [10.53, 10.4, 1.96], [2.35, 8.71, 6.17], [9.46, 7.3, 9.89], [8.26, 6.91, 3.17], [3.13, 0.88, 5.97], [10.53, 3.29, 1.75], [6.55, 1.13, 10.3], [9.37, 1.52, 0.35], [4.17, 7.29, 4.88], [9.66, 9.74, 8.24], [10.44, 6.2, 8.03], [1.56, 9.07, 9.87], [1.86, 0.9, 8.53], [10.59, 7.8, 6.0], [4.86, 5.36, 3.16], [9.5, 5.46, 5.7], [4.9, 9.45, 6.36], [5.25, 5.25, 9.58], [3.82, 4.94, 7.61], [6.66, 5.23, 6.67]], "Si": [[0.96, 8.89, 5.32], [10.07, 0.23, 7.09], [1.34, 0.55, 1.95], [10.02, 4.6, 2.45], [8.9, 6.51, 8.61], [6.74, 6.86, 6.75], [3.11, 1.42, 7.51], [4.47, 6.94, 3.3], [2.78, 4.34, 6.53], [5.55, 0.55, 0.87], [0.12, 6.24, 6.42], [9.35, 3.94, 5.14], [8.18, 0.17, 4.72], [6.7, 5.35, 10.22], [6.03, 1.05, 8.75], [0.05, 2.51, 0.29], [6.29, 8.36, 1.09], [5.21, 8.98, 7.9], [2.67, 8.95, 2.9], [0.97, 2.41, 8.35], [3.79, 8.78, 5.43], [3.11, 2.63, 0.75], [1.43, 4.43, 4.56], [5.98, 1.82, 3.58], [1.34, 6.94, 2.7], [3.22, 0.81, 4.35], [7.48, 1.8, 6.41], [8.1, 9.38, 7.77], [7.25, 8.03, 3.82], [0.31, 1.36, 4.57], [4.19, 3.68, 3.44], [3.7, 4.96, 9.26], [7.4, 4.04, 7.56]], "Zr": [[1.06, 7.26, 9.92], [6.99, 5.25, 2.41], [8.64, 0.26, 1.7], [9.07, 7.47, 1.27], [3.19, 10.29, 10.07]]}}, "density": {"method": "The volume that VASP's r²SCAN+rVV10 gave after the learned potential's quench.", "known_error": "It was 4% from the measured density (root mean square) in 45 oxide glasses and dense films.", "g_per_cm3": 3.22}, "thermal_conductivity": {"method": "Calculated by the harmonic theory of Allen and Feldman, in r²SCAN+rVV10 without spin, by our plane-wave PAW DFT code. That relaxed the cell's atoms again at its volume, to 0.003 eV/Å, and found its force constants by perturbation theory, at 500 eV and Γ. They were interpolated to 4×4×4 wavevectors, with the long-ranged forces of the Born charges. A mode's diffusivity sums its couplings to the others by the heat flux, and we gave that sum's delta function a Gaussian's standard deviation of 1.6 meV, which is four spacings of the lower half of the modes. The modes have Bose–Einstein statistics, and the structure is frozen at every temperature. Anharmonicity, the long free paths of sound waves, any electrons' heat and a film's interfaces are left out.", "known_error": "It usually reads low, and it failed its check on films. For about 55 bulk oxide glasses at room temperature, it gave a median 0.8 of the measured value, and 0.65 to 1.1 for eight in ten. About a quarter of those were measured as diffusivities, which we multiplied by our own heat capacities. For 19 oxide and nitride films the median was 0.8 too, but that range was 0.5 to 1.6, and it predicted the changes between one laboratory's films no better than assuming none. In–Zn and In–Ga–Zn oxides read 0.45 to 0.75, and no oxide of Hf or Zr could be checked. Other temperatures are nearly unchecked, and the cold values can be much lower still, as Si₃N₄'s was at 100 K.", "at_300_k_w_per_m_k": 1.04, "along_x_y_and_z_at_300_k_w_per_m_k": [1.02, 1.11, 0.978], "by_temperature_w_per_m_k": {"100 K": 0.432, "150 K": 0.654, "200 K": 0.82, "250 K": 0.944, "300 K": 1.04, "400 K": 1.17, "500 K": 1.24, "600 K": 1.29}}, "dielectric_response": {"method": "Perturbation theory in r²SCAN+rVV10 by our DFT code, on a shifted 2×2×2 mesh, with the ions' part from the harmonic modes at Γ. One soft mode can dominate that part in a cell.", "known_error": "These weren't themselves checked against measurements. In 356 oxide cells both constants were a median 2% above those of a method in VASP, whose static constant erred by about 25% against measured oxides. That one was 1.6 to 1.8 times too high for five of nine films with much La or Zr, and only 0.4 to 0.6 of the four highest measured constants, those of Nb₂O₅, SrTa₂O₆, LaLuO₃ and a bismuth borate.", "electronic_dielectric_constant": 3.49, "static_dielectric_constant": 8.08, "mean_born_charges_e": {"N": -2.31, "O": -1.98, "Si": 3.31, "Zr": 4.55}}, "run_times": ["r²SCAN+rVV10 relaxation, perturbation theory with a field and Allen–Feldman sums in our DFT code (100 atoms): 390 s on 16 vCPUs (AMD EPYC)."]}